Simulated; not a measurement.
{"formula": "SbAs2", "space_group": "C2/m", "property": "Bader charges", "method": {"name": "r²SCAN+rVV10, with Bader's analysis of the density", "program": "our DFT code", "known_error": "In our tests on over 100 crystals, our DFT code's and VASP's mean charges of an element differed by 0.01 e in the median, and by about 0.3 e at most, in perchlorates, where our DFT code's match a calculation with all the electrons."}, "notes": ["Sites are numbered by element in the order of the structure's list, and are given only where an element's atoms differ by 0.05 e or more.", "A Bader charge is not an oxidation state: in a salt it's usually smaller, and in an alloy it also counts how the atoms share the space.", "Our own script averages the atoms' charges, and gives any maximum of the density on a bond between two like atoms of a non-metal or metalloid to those atoms.", "Electrons between the atoms, as in an electride, count as an atom's unless the density has a maximum there.", "The values leave out spin–orbit coupling."], "structure": {"cell": {"a": 13.32, "b": 3.976, "c": 5.908, "beta": 107.08}, "sites": [["Sb", "4i", 0.1703, 0, 0.4551], ["As", "4i", 0.1515, 0, 0.9024], ["As", "4i", 0.4757, 0, 0.1866]], "relaxed_in": "r²SCAN+rVV10", "starting_structure": "a calculated one from the Alexandria database"}, "values": {"mean_charges_e": {"Sb": 0.18, "As": -0.09}, "charges_of_unlike_sites_e": {"As1": -0.14, "As2": -0.04}, "mean_basin_volumes_Å3": {"Sb": 27.9, "As": 23.4}}, "ground_state": {"method": "r²SCAN+rVV10", "program": "our DFT code", "energy_above_hull_meV_per_atom": 43, "magnetic_order": "none"}, "run_times": {"this_property": ["Our DFT code, r²SCAN+rVV10 single point with Bader charges (6 atoms, 648 k-points): 13 s on 16 vCPUs (AMD EPYC)."]}}